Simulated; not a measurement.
{"formula": "La2Ni3Ga2", "space_group": "Cmcm", "property": "electric field gradients and quadrupole couplings", "method": {"name": "r²SCAN", "program": "our DFT code", "known_error": "In our tests on 74 crystals, 83 quadrupole couplings of various elements lay typically 10% from the measured ones, and within 25% four times in five, though small ones can be far off."}, "notes": ["The gradients are for atoms at rest. Vzz is the tensor's principal value of largest size. A coupling is the size of eQVzz/h, for the isotope's tabulated quadrupole moment Q (Stone, IAEA, INDC(NDS)-0833, 2021). A site's number counts its element's sites in the structure's order."], "caution": "Some of these results are doubtful; see the notes after them.", "structure": {"cell": {"a": 4.112, "b": 17.993, "c": 7.029}, "sites": [["La", "4c", 0, 0.0621, 0.25], ["La", "4c", 0, 0.8539, 0.25], ["Ni", "4c", 0, 0.2273, 0.25], ["Ni", "8f", 0, 0.4407, 0.0683], ["Ga", "8f", 0, 0.3062, 0.5609]], "relaxed_in": "r²SCAN", "starting_structure": "a calculated one from the Alexandria database"}, "values": {"sites": {"La1": {"Vzz_1e21_V_per_m2": -5.29, "asymmetry": 0.55, "isotope": "139La", "quadrupole_coupling_size_MHz": 26.4, "highest_NQR_line_MHz": 5.47}, "La2": {"Vzz_1e21_V_per_m2": -11.2, "asymmetry": 0.04, "isotope": "139La", "quadrupole_coupling_size_MHz": 55.6, "highest_NQR_line_MHz": 11.9}, "Ni1": {"Vzz_1e21_V_per_m2": -3.32, "asymmetry": 0.93, "isotope": "61Ni", "quadrupole_coupling_size_MHz": 13.0, "highest_NQR_line_MHz": 7.37}, "Ni2": {"Vzz_1e21_V_per_m2": 5.51, "asymmetry": 0.6, "isotope": "61Ni", "quadrupole_coupling_size_MHz": 21.6, "highest_NQR_line_MHz": 11.4}, "Ga": {"Vzz_1e21_V_per_m2": 3.69, "asymmetry": 0.95, "Vzz_axis": "at 83° to its shortest bond (to Ni)", "isotope": "69Ga", "quadrupole_coupling_size_MHz": 15.3, "highest_NQR_line_MHz": 8.7}}}, "ground_state": {"method": "r²SCAN", "program": "our DFT code", "energy_above_hull_meV_per_atom": 88, "magnetic_order": "none"}, "notes_on_the_results": {"notes": ["By Löwdin's projections, Ga's p orbital along the axis of Vzz holds 0.74 electrons, and the two across it 0.80 each on average. These counts move charge from anions to cations, so they compare only between sites with like neighbours, and to about 0.03 electron. In our tests an imbalance of under 0.2 electron followed the gradient poorly.", "The gradient at Ni1 and Ni2 is less sure than the known error says. In our repeats of gradients over 0.3 × 10²¹ V/m² that passed our other checks, our DFT code's and VASP's sizes differed by over a quarter at 17 of 48 sites of Ni and 12 of 44 of Ir, against 4% of all others.", "At La1, La2, Ni1 and Ni2, a coarser mesh of k-points may change the gradient by up to a quarter, or by 0.04 × 10²¹ V/m² where it is small.", "Where the asymmetry is near 1, Vzz's sign and axis say little."]}, "run_times": {"this_property": ["Our DFT code, r²SCAN single point with electric field gradients, 2 runs (14 atoms): 27 s (360 k-points) and 47 s (864 k-points) on 16 vCPUs (Intel Xeon).", "Our DFT code, r²SCAN single point (14 atoms, 360 k-points): 52 s on 16 vCPUs (Intel Xeon).", "Together these used 34 vCPU-minutes."]}}